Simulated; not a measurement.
{"formula": "LiF", "space_group": "Fm-3m", "property": "the elastic constants, and the bulk, shear and Young's moduli", "method": {"name": "small strains, starting from the crystal as relaxed in vdW-DF2", "program": "VASP 6.6.1", "run_in": "vdW-DF2", "as_run": ["VASP strained the relaxed crystal, in vdW-DF2."], "in_general": "The cell is strained slightly along each independent direction, its atoms are relaxed, and the elastic constants are read from the stresses, in the ground state's own method and magnetic order. The moduli are Hill's means for a dense polycrystal at 0 K. They say how a perfect crystal gives at first, and nothing of when it yields or breaks. Our DFT code, VASP or ABINIT gives the forces and stresses, and our own scripts fit the constants to them. Outside our DFT code they also relax the atoms, and they correct VASP's stress for its cutoff."}, "notes": ["VASP strained the relaxed crystal, in vdW-DF2."], "values": {"bulk_modulus_in_GPa": 69, "shear_modulus_in_GPa": 47, "Young's_modulus_in_GPa": 116}, "structure": {"cell": {"a": 4.074}, "sites": [["Li", "4a", 0, 0, 0], ["F", "4b", 0.5, 0.5, 0.5]], "relaxed_in": "vdW-DF2", "starting_structure": "a measured one from the Crystallography Open Database"}, "notes_on_the_results": {"notes": ["Elastic constants in GPa (atoms relaxed under strains of about 1%): C₁₁ = 111, C₁₂ = 47.8, C₄₄ = 62.6.", "A polycrystal, by Hill's mean: bulk modulus 68.8 GPa, shear modulus 47.5 GPa, Young's modulus 116 GPa, Poisson's ratio 0.22."]}, "run_times": {"this_calculation": ["The learned potential PET-OMat, finite-difference Hessian to precondition DFT's relaxation, 2 runs (2 atoms): 1 s each on 4 vCPUs (AMD EPYC).", "VASP, vdW-DF2 relaxation in a fixed cell for the elastic constants, 2 runs (2 atoms, 10×10×10 k-mesh, 1 step): 14 to 15 s each on 16 vCPUs (AMD EPYC).", "Together these used 7.9 vCPU-minutes."]}}